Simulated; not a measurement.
{"formula": "ZnSiO3", "space_group": "Pbca", "property": "relaxed structure and formation energy", "method": {"name": "r²SCAN", "program": "dft", "known_error": "On oxides and halides in our tests, it missed measured formation enthalpies by 0.07 eV per atom and volumes by 1% on average. Its competing phases and elements may have used any of our builds. Put on one zero, their energies agreed within 0.13 meV per atom in nine of ten, but about one magnetic run in fifty ended in another state."}, "notes": ["A learned potential took the relaxation's first steps, and DFT finished it. No distortion of lower symmetry was looked for, except any that an order of spins or orbitals brings, so the crystal may be unstable against one.", "The hull is built from a list of measured and predicted phases of these elements, in the same method. Most of those were relaxed by a learned potential and then loosely by DFT, which in a few left the potential's cell as it was.", "A label such as Zn1 counts that element's sites, in the structure's order.", "The measured crystal that matches it was made under high pressure, and may be only metastable at normal pressure.", "The formation energy is relative to hcp Zn, diamond Si and O₂ molecules.", "The gap in r²SCAN is typically 20 to 30% too narrow, by our tests."], "caution": "Some of these results are doubtful; see the notes after them.", "structure": {"cell": {"a": 5.295, "b": 18.203, "c": 9.198}, "sites": [["Zn", "8c", 0.0857, 0.1262, 0.1415], ["Zn", "8c", 0.0889, 0.1237, 0.4852], ["Si", "8c", 0.0951, 0.7251, 0.6643], ["Si", "8c", 0.2186, 0.0272, 0.8339], ["O", "8c", 0.0663, 0.552, 0.715], ["O", "8c", 0.0974, 0.6852, 0.1662], ["O", "8c", 0.1234, 0.6882, 0.5057], ["O", "8c", 0.161, 0.1966, 0.757], ["O", "8c", 0.2114, 0.5675, 0.985], ["O", "8c", 0.2211, 0.5623, 0.3392]], "relaxed_in": "r²SCAN", "before_relaxation": {"source": "a measured one from the Crystallography Open Database", "space_group": "Pbca", "cell": {"a": 5.278, "b": 18.204, "c": 9.087}, "sites": [["Zn", "8c", 0.0961, 0.1255, 0.1441], ["Zn", "8c", 0.0995, 0.1239, 0.4908], ["Si", "8c", 0.0867, 0.7259, 0.6637], ["Si", "8c", 0.2161, 0.027, 0.8344], ["O", "8c", 0.071, 0.5512, 0.71], ["O", "8c", 0.082, 0.6853, 0.1654], ["O", "8c", 0.104, 0.6885, 0.5034], ["O", "8c", 0.16, 0.1961, 0.7479], ["O", "8c", 0.204, 0.5673, 0.9853], ["O", "8c", 0.22, 0.5621, 0.3389]]}}, "values": {"formation_energy_eV_per_atom": -2.461, "energy_above_hull_meV_per_atom": 29, "cohesive_energy_eV_per_atom": 5.39, "band_gap_eV": 4.2, "gap_is_direct": true, "least_direct_gap_eV": 4.2, "density_g_per_cm3": 4.24, "volume_Å3_per_atom": 11.08, "magnetic_order": "none", "dimensions_of_bonding": 3, "is_polar": false, "nearest_neighbours_Å": {"Si–O": 1.61, "Zn–O": 1.91}, "neighbours": {"Zn1": "6 O at 2.01 to 2.39 Å [ZnO₆ octahedron, uneven bonds, angles 79 to 103°]", "Zn2": "4 O at 1.91 to 2.04 Å [ZnO₄, with angles of 89 to 165°]", "Si1 and Si2": "4 O at 1.61 to 1.64 Å [SiO₄ tetrahedron, angles 105 to 115°]", "O1 and O4": "2 Si at 1.62 to 1.64 Å (138 to 142° apart)", "O2": "1 Si at 1.63 Å and 3 Zn (1 at 2.01, 1 at 2.04 and 1 at 2.28 Å)", "O3 and O5": "1 Si at 1.61 Å and 2 Zn at 1.91 to 2.09 Å", "O6": "1 Si at 1.63 Å and 3 Zn (1 at 2.01, 1 at 2.02 and 1 at 2.39 Å)"}, "shortest_distances_of_other_pairs_Å": {"Zn–Zn": 2.88, "Zn–Si": 2.99, "Si–Si": 3.06}, "lowest_mixture_of_other_formulas": [{"formula": "Zn2SiO4", "space_group": "R-3", "share_of_atoms": 0.7, "formation_energy_eV_per_atom": -2.263, "structure_is_from": "the Materials Project"}, {"formula": "SiO2", "space_group": "P3_221", "share_of_atoms": 0.3, "formation_energy_eV_per_atom": -3.021, "structure_is_from": "the Materials Project"}], "energy_above_that_mixture_meV_per_atom": 29}, "measured": ["Measured at an unlisted temperature: a = 5.278 Å, b = 18.204 Å and c = 9.087 Å (Morimoto et al., Acta Crystallographica B 31, 1041, 1975; COD 2106566). That crystal was made under high pressure. The relaxed volume is 1.5% larger. In the measured cell, the relaxed fractional coordinates put every atom within 0.11 Å of its measured place.", "Measured on ZnSiO3 (amorphous): density 3.86 g/cm³ (glass).", "Measured on ZnSiO3 (ilmenite, R-3): density 5.253 g/cm³ (X-ray density, powder X-ray diffraction).", "Measured: formation enthalpy -1232 kJ/mol (orthorhombic).", "Measured: volume 10.91 Å³/atom (diffraction)."], "notes_on_the_results": {"notes": ["Through its 6 O, Zn1 shares edges with 5 Zn, and corners with 6 Si. Through its 4 O, Zn2 shares edges with 3 Zn, and corners with 4 Si. Through its 4 O, each Si shares corners with 5 Zn and 2 Si (Si–O–Si 138 to 142°).", "Another structure of this formula, a measured one (COD 2106565) in space group C2/c, lies 1 meV per atom below the crystal, which counts as a tie, and has nearly the same volume.", "The relaxed crystal is itself among the listed phases, one from the Materials Project, and the Materials Project or the COD lists a sample in its space group.", "No moments survive from a start with parallel spins.", "The band gap is direct, at Γ."]}, "run_times": {"relaxation_and_ground_state": ["The learned potential PET-MAD, first guess at the structure, which DFT may not use (80 atoms): 21 s on 4 vCPUs (Intel Xeon).", "r²SCAN single point (80 atoms, 12 k-points, spin-polarised): 84 s on 4 vCPUs (Intel Xeon 6975P-C).", "r²SCAN single point (80 atoms, 40 k-points): 23 s on 16 vCPUs (AMD EPYC).", "r²SCAN relaxation (80 atoms, 12 k-points, 6 steps): 25 s on 16 vCPUs (Intel Xeon).", "r²SCAN single point with band energies, 2 runs (80 atoms, 12 k-points): 17 s (bands at 4 k-points) and 24 s (bands at 22 k-points) on 16 vCPUs (AMD EPYC).", "Together these used 31 vCPU-minutes."]}}